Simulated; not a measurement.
{"material": "amorphous SiO₂/largely crystalline HfO₂ with an oxide layer of 75% Sn and 25% Li", "family": "dipole layers between amorphous silica and largely crystalline hafnia", "design": {"dopant": "Sn", "codopant": "Li", "share": 25}, "added_cations_1e14_per_cm2": {"Li": 1.81, "Sn": 5.44}, "method": "Learned potentials made this structure. NEP89 quenched the two films, and PET-MAD relaxed them, and then, with every mass set to 25 u, melted the middle of the stack at 5000 K, held it at 3200 K for 4.5 ps, cooled it to 1400 K in 9 ps and then to 100 K, and relaxed it. r²SCAN at 500 eV (PAW, Γ point, dipole correction) then relaxed it for up to 12 steps, towards 0.12 eV/Å. Atoms tagged 0 stayed where the potentials put them, and those tagged 2 moved as one body. The undoped stacks' and crystalline oxides' values were calculated beforehand in the DFT code, with the same PAW files. A threshold shift is the vacuum step of a blank, which is the same stack with a layer of HfO₂, less this stack's.", "check_against_measurements": "This method missed its check: for six elements, differences between mean shifts were 0.32 V off, where 0.25 was allowed and predicting no change gives 0.44. That supports a large change's direction, and not its size. The other quantities are unchecked. No measured shift was compared for Li. No measured shift was compared for Sn.", "limits": "There is no silicon channel, gate metal or fixed charge, and the layer was put at the interface by hand. The potentials have no explicit long-range electrostatics. PET-MAD's energies favour large dipoles more than r²SCAN's do, so it probably exaggerates differences between layers. The slab's free faces can set its gap. The melt's height is fixed by an assumed volume for each oxide, which the added thickness mostly repeats.", "note": "This is one small glass. Its step scatters from glass to glass by 0.6 to 1.2 V, depending on the layer, so only the mean of many is a prediction. A state's shares are as the DFT code divides it among the atoms, and another division would give other shares.", "zero_of_the_shifts": "The blank only adds HfO₂ to HfO₂, which should shift nothing, yet its vacuum step lies 0.26 ± 0.05 V from that of the stack with no layer, for an unknown cause. So the zero of these shifts is unsure by about that much, and those from the blank were mostly more negative than the measured ones.", "threshold_shift_of_all_cells_V": {"mean": -0.307, "standard_error": 0.076, "cells": 122, "mean_from_the_stack_with_no_layer": -0.059}, "r2SCAN": {"vacuum_step_hafnia_less_silica_eV": -1.33, "slab_gap_eV": 3.311, "highest_filled_state_shares": {"Si": 0.0, "O": 0.95, "Hf": 0.05, "Li": 0.0, "Sn": 0.0}, "lowest_empty_state_shares": {"Si": 0.03, "O": 0.6, "Hf": 0.06, "Li": 0.01, "Sn": 0.31}, "threshold_shift_V": -0.511, "largest_force_left_eV_per_angstrom": 0.078, "dopants": {"Li": {"effective_coordination_number": 3.31, "oxygen_bond_angstrom": 2.031, "share_of_its_oxygens_on_Si": 1.0, "share_of_its_oxygens_on_Hf": 0.14}, "Sn": {"effective_coordination_number": 4.93, "oxygen_bond_angstrom": 2.02, "share_of_its_oxygens_on_Si": 0.5, "share_of_its_oxygens_on_Hf": 0.5}}, "Si_O_Si_bridges": 37, "oxygens_on_one_Si": 22, "O_O_bonds": 0}, "structure_from_the_learned_potentials": {"cell_angstrom": [10.5, 10.5, 29.0], "elements": "Si O O O O Si Si O O O Si O Si O O Si Si O Si Si O O O O O O O Si O O Si O O O O O O O Si O Si Si O O Si O Si O O O O Si O O O O Si O O O Si O O Si O O Si O O Si Si Si O O O O Hf O O Hf Hf O O O O O Hf O O O O O Hf O O O Hf O O O O O O Hf O O Hf Hf Hf O O O O O Hf O O Hf Hf Hf O O Hf O O Hf O O O O Hf Hf O O Hf O Hf O Hf Hf O Hf Hf O Li Li O O Sn O Sn Sn O Sn Sn O O O O O O O O Sn O", "tags": "111110100100100011010101010011010011110010011010100100100001111001011011112111211211121112121122212211112122121221111112222221212122112222122222111111111111111111111", "positions_angstrom": [[9.002, 1.479, 15.305], [8.825, 10.445, 14.755], [5.463, 9.141, 10.042], [9.095, 8.035, 19.459], [9.265, 2.459, 14.0], [1.683, 9.349, 5.997], [9.158, 6.928, 9.665], [3.358, 4.165, 8.593], [4.925, 0.256, 5.754], [8.546, 8.293, 10.331], [9.61, 0.079, 6.181], [5.833, 0.377, 8.221], [3.105, 1.595, 11.587], [0.012, 7.313, 8.873], [5.95, 8.423, 5.425], [5.747, 9.278, 8.491], [8.66, 2.188, 10.069], [4.159, 2.069, 15.098], [7.364, 8.308, 6.269], [7.548, 9.702, 14.038], [2.105, 6.207, 7.84], [9.321, 6.442, 14.914], [8.967, 1.576, 6.003], [2.884, 2.819, 12.61], [4.511, 8.769, 7.546], [8.907, 0.607, 10.45], [7.072, 8.589, 7.852], [4.584, 9.181, 5.952], [9.958, 3.177, 10.308], [1.662, 0.842, 11.833], [1.116, 0.447, 8.302], [5.919, 3.106, 13.158], [8.209, 4.13, 6.693], [3.106, 8.949, 5.274], [7.723, 4.627, 15.635], [7.781, 9.734, 12.392], [7.515, 2.772, 11.057], [4.256, 0.57, 12.181], [8.014, 2.541, 6.925], [8.266, 6.064, 8.594], [9.102, 6.351, 19.547], [0.682, 6.831, 7.469], [0.907, 7.991, 6.39], [10.382, 9.402, 11.81], [8.88, 9.659, 11.211], [1.533, 2.036, 8.287], [3.885, 2.861, 16.548], [8.243, 2.182, 8.497], [1.42, 4.982, 10.148], [2.145, 10.183, 7.309], [6.48, 2.259, 6.518], [1.322, 9.85, 11.228], [10.131, 0.107, 7.739], [10.202, 5.732, 6.813], [7.424, 8.119, 14.31], [7.892, 6.78, 6.1], [8.597, 5.654, 7.044], [3.987, 2.076, 7.327], [8.492, 9.428, 5.862], [9.536, 5.863, 10.818], [6.789, 3.862, 12.007], [3.74, 6.226, 10.136], [6.282, 0.117, 14.46], [5.31, 1.259, 6.958], [0.48, 10.253, 5.303], [3.418, 1.963, 10.037], [3.064, 2.584, 8.525], [1.187, 10.182, 9.673], [5.508, 7.167, 11.769], [2.675, 5.5, 9.16], [4.678, 5.831, 11.434], [0.051, 4.588, 10.972], [9.298, 6.138, 17.87], [10.374, 1.626, 16.205], [2.042, 9.3, 21.912], [3.703, 10.37, 20.064], [0.504, 3.204, 17.242], [3.842, 6.794, 18.194], [9.041, 9.3, 21.911], [0.178, 6.352, 16.392], [0.126, 9.194, 18.732], [3.793, 8.974, 23.725], [3.741, 4.369, 15.742], [3.848, 5.416, 12.78], [0.377, 0.1, 20.114], [2.038, 1.327, 21.711], [7.335, 6.729, 15.829], [9.097, 3.26, 18.057], [0.074, 5.66, 20.047], [5.541, 4.048, 21.911], [5.198, 2.731, 17.479], [9.042, 4.052, 21.914], [5.595, 6.134, 19.392], [1.807, 8.013, 19.186], [3.791, 1.281, 23.665], [0.29, 6.533, 23.676], [3.793, 10.413, 22.194], [7.597, 5.701, 19.96], [7.292, 6.532, 23.67], [2.043, 4.052, 21.909], [7.709, 1.947, 16.158], [7.249, 0.156, 20.115], [3.745, 2.432, 19.747], [5.442, 1.478, 19.511], [0.294, 3.722, 23.724], [2.368, 0.09, 14.734], [5.541, 7.827, 23.301], [0.291, 10.415, 22.195], [7.213, 3.522, 17.263], [7.29, 3.722, 23.726], [7.118, 2.574, 19.286], [0.291, 8.975, 23.724], [9.039, 1.328, 21.714], [0.191, 4.407, 15.628], [2.066, 6.082, 19.464], [5.692, 8.121, 19.318], [2.502, 2.493, 17.305], [3.81, 6.534, 16.187], [3.917, 8.989, 18.562], [9.041, 7.828, 23.302], [9.043, 6.579, 21.717], [3.793, 6.532, 23.673], [5.541, 2.576, 23.3], [5.539, 1.327, 21.714], [0.291, 1.282, 23.667], [2.166, 1.314, 19.49], [7.29, 8.973, 23.725], [2.021, 10.257, 17.965], [5.539, 6.575, 21.717], [1.974, 7.141, 15.548], [9.042, 2.576, 23.3], [2.041, 7.829, 23.305], [0.157, 4.319, 12.577], [3.842, 5.291, 20.107], [0.292, 5.167, 22.202], [5.542, 9.298, 21.909], [3.792, 5.165, 22.2], [7.292, 1.281, 23.672], [9.01, 1.678, 19.489], [7.292, 5.164, 22.199], [2.04, 6.579, 21.72], [2.042, 2.577, 23.297], [7.293, 10.415, 22.198], [3.791, 3.723, 23.725], [7.169, 7.032, 12.7], [0.586, 2.39, 12.966], [7.382, 8.203, 17.081], [6.219, 5.401, 17.66], [4.339, 0.144, 14.273], [5.447, 6.561, 15.233], [9.216, 4.487, 14.121], [4.448, 8.887, 11.688], [2.489, 8.773, 11.403], [4.182, 3.746, 13.771], [1.897, 9.249, 16.019], [9.006, 0.028, 18.296], [0.199, 8.532, 16.783], [5.463, 10.411, 18.172], [1.471, 5.242, 17.727], [3.79, 8.722, 16.546], [4.33, 8.787, 13.635], [0.522, 2.448, 19.233], [5.738, 4.667, 11.043], [7.263, 9.345, 18.606], [7.757, 4.947, 12.756]]}, "structure_after_r2SCAN": {"cell_angstrom": [10.5, 10.5, 29.0], "elements": "Si O O O O Si Si O O O Si O Si O O Si Si O Si Si O O O O O O O Si O O Si O O O O O O O Si O Si Si O O Si O Si O O O O Si O O O O Si O O O Si O O Si O O Si O O Si Si Si O O O O Hf O O Hf Hf O O O O O Hf O O O O O Hf O O O Hf O O O O O O Hf O O Hf Hf Hf O O O O O Hf O O Hf Hf Hf O O Hf O O Hf O O O O Hf Hf O O Hf O Hf O Hf Hf O Hf Hf O Li Li O O Sn O Sn Sn O Sn Sn O O O O O O O O Sn O", "tags": "111110100100100011010101010011010011110010011010100100100001111001011011112111211211121112121122212211112122121221111112222221212122112222122222111111111111111111111", "positions_angstrom": [[9.321, 1.338, 15.154], [9.093, 10.304, 14.637], [5.51, 9.126, 10.038], [9.491, 7.91, 19.219], [9.529, 2.315, 13.842], [1.683, 9.349, 5.997], [9.169, 6.91, 9.661], [3.358, 4.165, 8.593], [4.925, 0.256, 5.754], [8.565, 8.266, 10.339], [9.61, 0.079, 6.181], [5.833, 0.377, 8.221], [3.22, 1.512, 11.558], [0.012, 7.313, 8.873], [5.95, 8.423, 5.425], [5.747, 9.278, 8.491], [8.729, 2.141, 10.03], [4.422, 1.976, 14.992], [7.364, 8.308, 6.269], [7.773, 9.599, 13.957], [2.105, 6.207, 7.84], [9.622, 6.305, 14.716], [8.967, 1.576, 6.003], [2.992, 2.741, 12.582], [4.511, 8.769, 7.546], [9.04, 0.572, 10.37], [7.072, 8.589, 7.852], [4.584, 9.181, 5.952], [9.996, 3.164, 10.233], [1.774, 0.773, 11.818], [1.116, 0.447, 8.302], [6.054, 3.032, 13.107], [8.209, 4.13, 6.693], [3.106, 8.949, 5.274], [8.04, 4.48, 15.462], [7.86, 9.813, 12.324], [7.582, 2.661, 11.032], [4.393, 0.502, 12.123], [8.014, 2.541, 6.925], [8.266, 6.064, 8.594], [9.509, 6.23, 19.318], [0.682, 6.831, 7.469], [0.907, 7.991, 6.39], [10.448, 9.354, 11.778], [8.96, 9.648, 11.163], [1.533, 2.036, 8.287], [4.227, 2.777, 16.43], [8.243, 2.182, 8.497], [1.432, 4.985, 10.104], [2.145, 10.183, 7.309], [6.48, 2.259, 6.518], [1.388, 9.801, 11.202], [10.131, 0.107, 7.739], [10.202, 5.732, 6.813], [7.714, 7.994, 14.097], [7.892, 6.78, 6.1], [8.597, 5.654, 7.044], [3.987, 2.076, 7.327], [8.492, 9.428, 5.862], [9.566, 5.834, 10.797], [6.898, 3.788, 11.947], [3.775, 6.188, 10.131], [6.513, -0.056, 14.529], [5.31, 1.259, 6.958], [0.48, 10.253, 5.303], [3.464, 1.93, 10.011], [3.064, 2.584, 8.525], [1.233, 10.156, 9.657], [5.616, 7.082, 11.678], [2.675, 5.5, 9.16], [4.767, 5.756, 11.374], [0.084, 4.558, 10.898], [9.679, 6.012, 17.641], [10.724, 1.509, 16.006], [2.474, 9.164, 21.646], [4.122, 10.251, 19.794], [0.855, 3.096, 17.027], [4.252, 6.735, 17.938], [9.472, 9.164, 21.644], [0.527, 6.233, 16.153], [0.511, 9.065, 18.498], [4.224, 8.838, 23.459], [4.029, 4.283, 15.651], [3.952, 5.349, 12.731], [0.783, -0.016, 19.853], [2.469, 1.192, 21.444], [7.664, 6.585, 15.62], [9.489, 3.16, 17.856], [0.488, 5.531, 19.786], [5.973, 3.913, 21.645], [5.567, 2.647, 17.314], [9.474, 3.916, 21.648], [6.0, 6.052, 19.161], [2.167, 7.882, 18.945], [4.222, 1.145, 23.399], [0.722, 6.398, 23.409], [4.224, 10.277, 21.928], [8.009, 5.571, 19.717], [7.723, 6.396, 23.404], [2.474, 3.916, 21.643], [8.056, 1.817, 16.04], [7.667, 0.019, 19.855], [4.156, 2.302, 19.546], [5.844, 1.356, 19.284], [0.725, 3.586, 23.458], [2.621, 0.045, 14.568], [5.972, 7.692, 23.035], [0.722, 10.279, 21.929], [7.586, 3.408, 17.115], [7.721, 3.586, 23.46], [7.525, 2.452, 19.111], [0.722, 8.84, 23.458], [9.47, 1.192, 21.448], [0.514, 4.275, 15.409], [2.471, 5.972, 19.202], [6.119, 8.028, 19.055], [2.86, 2.372, 17.197], [4.137, 6.476, 15.936], [4.341, 8.905, 18.277], [9.472, 7.692, 23.035], [9.474, 6.444, 21.45], [4.224, 6.396, 23.407], [5.972, 2.441, 23.034], [5.97, 1.191, 21.448], [0.722, 1.146, 23.401], [2.566, 1.212, 19.233], [7.721, 8.838, 23.459], [2.408, 10.127, 17.712], [5.97, 6.439, 21.451], [2.296, 7.06, 15.29], [9.473, 2.441, 23.034], [2.472, 7.693, 23.038], [0.328, 4.255, 12.467], [4.255, 5.191, 19.835], [0.723, 5.031, 21.935], [5.974, 9.163, 21.642], [4.224, 5.03, 21.933], [7.723, 1.145, 23.405], [9.429, 1.548, 19.265], [7.723, 5.028, 21.933], [2.471, 6.444, 21.454], [2.473, 2.441, 23.03], [7.724, 10.279, 21.931], [4.222, 3.587, 23.458], [7.332, 6.913, 12.532], [0.85, 2.326, 12.904], [7.772, 8.097, 16.816], [6.628, 5.316, 17.442], [4.605, 0.058, 14.193], [5.777, 6.389, 15.003], [9.446, 4.345, 13.969], [4.502, 8.775, 11.641], [2.544, 8.71, 11.372], [4.323, 3.67, 13.682], [2.206, 9.14, 15.787], [9.407, -0.081, 18.038], [0.525, 8.411, 16.558], [5.874, 10.305, 17.891], [1.862, 5.157, 17.454], [4.141, 8.661, 16.271], [4.522, 8.691, 13.572], [0.908, 2.34, 19.033], [5.819, 4.58, 10.994], [7.673, 9.246, 18.327], [7.907, 4.842, 12.666]]}, "run_times": ["melt and quench of 2 cells with the learned potential PET-MAD, 64 runs (165 atoms): 2,043 to 7,352 s each on 4 vCPUs (AMD EPYC, Intel Xeon).", "r²SCAN relaxation, 126 runs (165 atoms): 115 to 735 s each on 16 vCPUs (AMD EPYC, Intel Xeon).", "HSE06 single point, 3 runs (165 atoms): 440 to 572 s each on 16 vCPUs (AMD EPYC)."]}